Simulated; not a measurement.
{"material": "amorphous Zn₆₆Si₂₂Ga₁₂ oxide", "family": "amorphous oxide semiconductors", "design": {"base": "Zn", "second": "Si", "second_percent": 22, "third": "Ga", "third_percent": 12, "fourth": null, "fourth_percent": 0}, "nominal_atomic_percent": {"Ga": 5.26, "O": 56.14, "Si": 9.65, "Zn": 28.95}, "method": "One cell of this glass, which learned potentials quenched from the melt and DFT then relaxed. One cell's values scatter about the glass's. Springs kept the hot anions from pairing. So fast a quench leaves more disorder than a real glass has, and the composition may really crystallise or unmix. VASP then calculated the cells in r²SCAN+rVV10 at one k-point, without spin. A cell counts as relaxed if no force is over 0.15 eV/Å. A learned potential proposes how the ions follow a strain or a field, and directions in which it slides are pinned. That can leave one cell's modulus a fifth too high. The moduli are Voigt's averages, an upper bound. Neighbours are counted within 1.32 times the cation's usual distance to its three nearest anions, and their means are over the cations. The mean bond length averages each kind of bond's median. The formation energy is from the elements' crystals and molecules, whose runs had their own cutoff and k-meshes, with no correction. The electrons' responses are plain r²SCAN's. ε∞ is from our DFT code, by perturbation theory on a 3×3×3 mesh, with the cells as VASP had relaxed them. The ions' part of κ is VASP's, with Born charges from a finite field at one k-point. The spectrum is VASP's, of independent electrons on a 3×3×3 mesh, with the empty bands raised by HSE06's shift. Tauc's line is fitted where α is 30,000 to 200,000 per cm, and no gap is given where it ends well below the cells' lowest transitions. The index is at 633 nm, from our DFT code's ε∞, with that spectrum's dispersion.", "check_against_measurements": {"summary": "Against measurements on dense films and bulk glasses of oxides and oxynitrides, this method's mean error, and its root-mean-square error in a change, were: density 1% low and 5% (45 cases); Young's modulus 18% low and 21% (29 cases); index 1% high and 3% (34 cases); dielectric constant κ 3% low and 37% (76 cases); Tauc gap 13% low and 23% (31 cases, and 1 with no value). Over amorphous materials of all sorts, they were 1% high and 2% for 50 bond lengths, and 1% high and 13% for 53 coordination numbers. No formation energy or thermal conductivity was compared. Those cases had ε∞ from VASP's finite field at one k-point, so the index and κ with our DFT code's ε∞ haven't been compared with measurements.", "properties": {"density": {"bar": "met", "least_change_taken_as_resolved": "12%"}, "Young's modulus": {"bar": "missed, with an error in a change of 21% (23% among films), against a bar of 11% and 64% for predicting no change", "least_change_taken_as_resolved": "26%"}, "refractive index": {"bar": "missed, with an error in a change of 4.1% among films, against a bar of 3.5% and 19% for predicting no change", "least_change_taken_as_resolved": "7%"}, "dielectric constant κ": {"bar": "missed, with an error in a change of 37% (45% among films), against a bar of 15% and 90% for predicting no change", "least_change_taken_as_resolved": "57%"}, "mean bond length": {"bar": "missed, with an error in a change of 2.7% among films, against a bar of 2% and 22% for predicting no change", "least_change_taken_as_resolved": "4%"}, "mean coordination number": {"bar": "missed, with an error in a change of 13% (15% among films), against a bar of 10% and 69% for predicting no change", "least_change_taken_as_resolved": "17%"}}}, "atoms_in_the_cell": {"Ga": 4, "O": 54, "Si": 10, "Zn": 28}, "density_g_per_cm3": 4.664, "youngs_modulus_gpa": 100.7, "mean_coordination": 4.214, "mean_bond_length_angstrom": 1.895, "formation_energy_ev_per_atom": -2.088, "static_dielectric_constant": 9.192, "refractive_index": 1.848, "bulk_modulus_gpa": 95.751, "shear_modulus_gpa": 38.008, "electronic_dielectric_constant": 3.326, "hse06_gap_between_levels_at_gamma_ev": 3.444, "failures": [], "structure_from_the_learned_potential": {"cubic_cell_side_angstrom": 10.51, "positions_angstrom": {"Ga": [[2.177, 10.167, 8.301], [0.905, 7.897, 10.015], [4.869, 3.709, 5.261], [4.99, 4.098, 2.322]], "O": [[7.247, 7.628, 6.008], [7.325, 3.81, 8.995], [1.244, 5.594, 3.038], [3.592, 3.026, 3.326], [7.388, 9.355, 8.399], [4.404, 7.04, 7.586], [9.937, 1.26, 1.52], [8.856, 4.381, 2.328], [5.633, 4.548, 6.706], [3.403, 0.983, 8.127], [4.132, 5.757, 2.309], [10.263, 8.291, 8.686], [0.306, 4.332, 5.71], [1.914, 9.174, 6.73], [7.194, 6.366, 8.727], [5.425, 8.509, 3.151], [8.349, 8.487, 3.779], [1.925, 6.347, 10.325], [5.601, 0.815, 2.75], [0.861, 2.586, 3.183], [7.996, 9.939, 1.598], [7.693, 6.868, 1.595], [3.389, 7.553, 4.631], [0.933, 3.541, 8.201], [0.666, 0.571, 8.833], [8.921, 5.267, 10.444], [8.629, 0.751, 9.816], [1.446, 5.992, 7.461], [7.31, 1.918, 1.149], [4.818, 2.75, 0.958], [3.908, 4.793, 9.211], [9.289, 0.812, 6.765], [9.378, 5.157, 7.806], [8.494, 5.853, 4.496], [3.202, 4.535, 5.497], [4.546, 1.931, 5.775], [3.35, 10.062, 4.109], [0.595, 10.384, 3.475], [7.22, 0.198, 5.203], [3.018, 8.399, 2.09], [10.042, 7.518, 5.491], [2.405, 0.551, 0.985], [1.556, 1.552, 5.812], [5.42, 0.305, 0.137], [9.103, 1.475, 4.019], [5.086, 7.863, 0.074], [1.405, 3.303, 0.617], [7.891, 2.818, 5.691], [2.542, 8.86, 9.573], [6.005, 3.982, 3.848], [4.878, 9.915, 6.647], [6.428, 4.777, 1.081], [0.262, 8.319, 1.176], [5.959, 1.552, 7.867]], "Si": [[8.247, 5.162, 8.967], [8.477, 7.406, 4.961], [5.756, 1.417, 1.274], [10.414, 1.286, 3.133], [8.393, 1.275, 5.488], [8.47, 0.792, 0.898], [7.981, 5.292, 1.289], [3.854, 8.644, 3.502], [0.378, 4.763, 7.278], [4.647, 0.956, 7.105]], "Zn": [[0.444, 1.828, 7.302], [2.052, 4.386, 9.681], [3.775, 6.888, 9.491], [3.696, 8.362, 6.417], [9.019, 8.282, 1.962], [2.664, 2.29, 1.824], [10.489, 5.82, 4.479], [6.75, 0.485, 9.218], [3.495, 5.288, 7.297], [0.575, 7.725, 7.049], [6.922, 9.849, 3.38], [1.454, 9.642, 1.92], [3.028, 5.749, 4.022], [6.201, 6.362, 7.004], [6.628, 8.035, 9.499], [5.685, 7.08, 1.798], [6.774, 9.421, 6.562], [5.561, 4.066, 9.88], [4.225, 1.238, 3.984], [0.275, 4.129, 2.013], [0.947, 1.521, 10.442], [1.804, 3.18, 4.896], [6.893, 3.148, 7.264], [7.926, 4.061, 4.141], [2.306, 6.557, 1.681], [1.645, 10.311, 5.142], [9.363, 10.019, 8.447], [3.887, 9.593, 0.373]]}}, "structure_relaxed_by_dft": {"cubic_cell_side_angstrom": 10.503, "positions_angstrom": {"Ga": [[2.175, 10.161, 8.303], [0.9, 7.874, 10.001], [4.877, 3.711, 5.269], [4.993, 4.097, 2.319]], "O": [[7.241, 7.631, 6.002], [7.339, 3.798, 9.003], [1.257, 5.581, 3.03], [3.592, 3.025, 3.326], [7.382, 9.348, 8.401], [4.405, 7.035, 7.58], [9.932, 1.263, 1.513], [8.859, 4.37, 2.334], [5.646, 4.551, 6.713], [3.393, 1.0, 8.144], [4.127, 5.754, 2.298], [10.231, 8.269, 8.685], [0.302, 4.33, 5.692], [1.898, 9.169, 6.731], [7.2, 6.361, 8.732], [5.421, 8.504, 3.166], [8.344, 8.501, 3.774], [1.92, 6.324, 10.306], [5.587, 0.819, 2.745], [0.866, 2.576, 3.184], [7.986, 9.938, 1.582], [7.692, 6.866, 1.594], [3.378, 7.544, 4.631], [0.936, 3.533, 8.184], [0.651, 0.559, 8.826], [8.933, 5.263, 10.444], [8.623, 0.777, 9.801], [1.449, 5.988, 7.449], [7.299, 1.93, 1.155], [4.803, 2.75, 0.946], [3.911, 4.784, 9.198], [9.278, 0.791, 6.745], [9.377, 5.149, 7.797], [8.485, 5.861, 4.479], [3.201, 4.529, 5.5], [4.538, 1.934, 5.781], [3.338, 10.057, 4.106], [0.581, 10.365, 3.469], [7.184, 0.211, 5.196], [3.019, 8.392, 2.085], [10.04, 7.52, 5.476], [2.409, 0.548, 0.976], [1.557, 1.545, 5.809], [5.416, 0.304, 0.133], [9.083, 1.467, 4.004], [5.083, 7.859, 0.081], [1.408, 3.291, 0.612], [7.9, 2.822, 5.691], [2.541, 8.839, 9.567], [6.009, 3.995, 3.85], [4.862, 9.915, 6.667], [6.434, 4.767, 1.082], [0.264, 8.302, 1.176], [5.952, 1.569, 7.873]], "Si": [[8.255, 5.158, 8.967], [8.47, 7.413, 4.952], [5.744, 1.419, 1.267], [10.402, 1.282, 3.127], [8.377, 1.27, 5.475], [8.461, 0.807, 0.892], [7.986, 5.287, 1.296], [3.846, 8.637, 3.504], [0.382, 4.758, 7.263], [4.635, 0.969, 7.117]], "Zn": [[0.434, 1.821, 7.296], [2.058, 4.373, 9.673], [3.772, 6.89, 9.482], [3.684, 8.358, 6.419], [9.016, 8.282, 1.96], [2.679, 2.288, 1.811], [10.487, 5.822, 4.458], [6.748, 0.49, 9.207], [3.492, 5.283, 7.291], [0.562, 7.721, 7.043], [6.909, 9.849, 3.373], [1.453, 9.635, 1.914], [3.036, 5.736, 4.021], [6.204, 6.364, 7.002], [6.638, 8.025, 9.513], [5.685, 7.081, 1.805], [6.764, 9.421, 6.563], [5.563, 4.067, 9.87], [4.22, 1.236, 3.996], [0.284, 4.117, 2.005], [0.938, 1.512, 10.433], [1.81, 3.171, 4.893], [6.91, 3.152, 7.267], [7.929, 4.06, 4.146], [2.307, 6.552, 1.668], [1.624, 10.293, 5.139], [9.348, 10.006, 8.449], [3.887, 9.584, 0.379]]}}, "run_times": ["r²SCAN response to a field in our DFT code, 4 runs (96 to 100 atoms): 24 to 30 s each on one H100."]}